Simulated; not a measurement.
{"formula": "C15H12BrFN2O4", "space_group": "P1", "property": "refractive index and optical absorption", "method": {"name": "r²SCAN+rVV10 by independent particles, moved to HSE06's gap, without excitons, local fields, phonons or spin–orbit coupling", "program": "dft", "known_error": "In our tests on three crystals of molecules or rare-gas atoms the refractive index was 6 to 9% too high, partly because their relaxed cells are denser than the measured ones."}, "notes": ["Local fields, which are strong in a molecule or a molecular ion, would lower the index most along its bonds, and can halve the birefringence, though they hardly changed a carbonate's.", "The onsets rest on HSE06's gap, which is too narrow in such crystals, and leave out excitons, which lower a real edge and so take back much of that error, or reverse it. In our two tests, that gap lay 0.3 and 0.4 eV above the measured edge of absorption.", "Coordinates of k are in the reciprocal axes of the conventional cell.", "The remaining notes are on the crystal's structure and ground state.", "In a crystal of molecules, the gap in r²SCAN+rVV10 was typically 35 to 45% narrower than by G₀W₀ in our tests."], "structure": {"cell": {"a": 5.571, "b": 7.344, "c": 9.291, "alpha": 108.16, "beta": 100.87, "gamma": 90.57}, "sites": [["C", "1a", 0, 0, 0], ["C", "1a", 0.0042, 0.2395, 0.4304], ["C", "1a", 0.0664, 0.1309, 0.1663], ["C", "1a", 0.2253, 0.3504, 0.4742], ["C", "1a", 0.2837, 0.2485, 0.2135], ["C", "1a", 0.3647, 0.3581, 0.3673], ["C", "1a", 0.4915, 0.9112, 0.476], ["C", "1a", 0.5326, 0.9943, 0.6355], ["C", "1a", 0.6659, 0.8009, 0.407], ["C", "1a", 0.7508, 0.9686, 0.7268], ["C", "1a", 0.7871, 0.0609, 0.8989], ["C", "1a", 0.8848, 0.7783, 0.4978], ["C", "1a", 0.9285, 0.8635, 0.6574], ["C", "1a", 0.9259, 0.13, 0.2757], ["C", "1a", 0.9381, 0.7918, 0.9892], ["H", "1a", 0.101, 0.8447, 0.7254], ["H", "1a", 0.1596, 0.0038, 0.9487], ["H", "1a", 0.3215, 0.9312, 0.4059], ["H", "1a", 0.3925, 0.2547, 0.1297], ["H", "1a", 0.3955, 0.0787, 0.6891], ["H", "1a", 0.5346, 0.4475, 0.403], ["H", "1a", 0.6303, 0.7321, 0.2828], ["H", "1a", 0.755, 0.0415, 0.2424], ["H", "1a", 0.7813, 0.7741, 0.0387], ["H", "1a", 0.9123, 0.6941, 0.8709], ["H", "1a", 0.8965, 0.2351, 0.5152], ["H", "1a", 1.0222, 0.6943, 0.4446], ["O", "1a", 0.0121, 0.3312, 0.8952], ["O", "1a", 0.119, 0.6638, 0.1807], ["O", "1a", 0.3511, 0.7386, 0.0421], ["O", "1a", 0.6821, 0.3856, 0.9898], ["N", "1a", 0.1528, 0.7252, 0.0781], ["N", "1a", 0.8298, 0.2817, 0.9325], ["Br", "1a", 0.3452, 0.4917, 0.6861], ["F", "1a", 0.5743, 0.0393, 0.9471]], "relaxed_in": "r²SCAN+rVV10", "starting_structure": "a measured one from the Crystallography Open Database"}, "values": {"refractive_index_at_long_wavelengths": 1.76, "electronic_permittivity": 3.11, "refractive_index_at_589_nm": 1.8, "refractive_index_at_589_nm_by_polarisation": {"at 10° from b": 1.64, "at 24° from a": 1.83, "at 26° from c": 1.93}, "birefringence_at_long_wavelengths": 0.255, "birefringence_at_589_nm": 0.284, "abbe_number": 26, "onset_of_direct_absorption_at_1_per_μm_eV": 3.99, "onset_above_band_gap_eV": 0.08, "onset_of_direct_absorption_at_10_per_μm_eV": 5.39, "direct_absorption_at_589_nm_per_μm": 0, "efficiency_of_an_ideal_solar_cell_0.5_μm_thick_by_direct_absorption_percent": 0.0}, "ground_state": {"method": "r²SCAN+rVV10", "program": "dft", "energy_above_hull_meV_per_atom": 450, "magnetic_order": "none"}, "notes_on_the_results": {"notes": ["Every transition is moved up by 1.00 eV, which makes the least direct gap 3.94 eV, as in HSE06. The band gap in HSE06 is 3.91 eV, and without phonons nothing is absorbed between the two.", "The transition across r²SCAN+rVV10's least direct gap, at the zone-boundary point k = (0.5, 0.5, −0.5), is forbidden or nearly so: its Kane energy 2|p|²/m is under 0.01 eV. The first transition at that point whose mean Kane energy is 1 eV or more lies 1.64 eV higher.", "Some polarisation reaches 1 per μm at 3.96 eV, and at 4.20 eV all of them do, a spread of 0.24 eV. The first polarisation lies at 44° from c and the last at 24° from b, 59° apart. In between, the strongest absorption falls back to 1.2 per μm, at 4.14 eV.", "Up to 11 eV, the mean ε₂, smoothed by 0.1 eV, has 5 peaks, of which the lowest in energy and the most prominent are 0.37 at 4.6 eV, 7.2 at 6.0 eV, 1.6 at 9.4 eV and 2.0 at 10.4 eV."]}, "run_times": {"this_property": ["HSE06 single point with band energies (35 atoms, 30 k-points, bands at 7 k-points): 46 s on 16 vCPUs (AMD EPYC).", "r²SCAN+rVV10 single point with independent-particle optics (35 atoms, 54 k-points, 146 bands, k·p interpolation between the k-points): 43 s on 16 vCPUs (AMD EPYC).", "r²SCAN+rVV10 single point with independent-particle optics (35 atoms, 54 k-points, 1 k-point for the optics, 50 empty bands): 20 s on 16 vCPUs (AMD EPYC).", "Together these used 29 vCPU-minutes."]}}